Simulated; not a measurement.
{"formula": "NaSrVS4", "space_group": "P2_1/m", "property": "spin–orbit splittings at the band edges", "method": {"name": "r²SCAN with spin–orbit coupling", "program": "dft", "known_error": "In our tests on 11 semiconductors with no atom heavier than tellurium, r²SCAN's split-off energies were typically 5% under the measured ones (in Carrier and Wei, arXiv:cond-mat/0403409), while its gaps are usually too narrow, and its spin splittings have had only one test against measurement (Sakano et al., arXiv:1205.3005)."}, "notes": ["The bands, and so the gap, were made self-consistent with spin–orbit coupling, with no atom moved.", "The crystal has an inversion, which with time reversal keeps every level twofold, so no band's spins are split.", "Coordinates of k are in the reciprocal axes of the conventional cell.", "The remaining notes are on the crystal's structure and ground state.", "The gap in r²SCAN is typically 20 to 30% too narrow, by our tests."], "structure": {"cell": {"a": 6.572, "b": 6.653, "c": 8.131, "beta": 108.57}, "sites": [["Na", "2e", 0.2169, 0.25, 0.0479], ["Sr", "2e", 0.2708, 0.25, 0.5695], ["V", "2e", 0.7757, 0.25, 0.1956], ["S", "2e", 0.5784, 0.25, 0.3645], ["S", "2e", 0.6009, 0.25, 0.9284], ["S", "4f", 0.0081, 0.0013, 0.7426]], "relaxed_in": "r²SCAN", "starting_structure": "a calculated one from the Alexandria database"}, "values": {"r²SCAN_gap_without_the_coupling_eV": 1.41, "r²SCAN_gap_with_the_coupling_eV": 1.41, "valence_top_at": "zone-boundary point k = (0.5, 0, −0.5)", "conduction_bottom_at": "Γ", "valence_spin_splitting_meV": 0, "valence_spin_splitting_coefficient_α_eV_Å": 0, "conduction_spin_splitting_meV": 0, "conduction_spin_splitting_coefficient_α_eV_Å": 0}, "ground_state": {"method": "r²SCAN", "program": "dft", "energy_above_hull_meV_per_atom": 17, "magnetic_order": "none"}, "notes_on_the_results": {"notes": ["Without the coupling, neither edge is a threefold level that lies clear of the other bands, so no split-off energy is given.", "The remaining notes are on the crystal's structure and ground state.", "The crystal lies 17 meV per atom above another structure of this formula, one built by analogy with a form of NaBaVS₄, in space group P2_1/c."]}, "run_times": {"this_property": ["r²SCAN+SOC single point with band energies (14 atoms, 30 k-points, with a search for the band edges over many further k-points): 14 s on 16 vCPUs (Intel Xeon)."]}}